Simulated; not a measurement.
{"series": "OH replaced by Cl, on hydroxylated bixbyite Y₂O₃(111), with 3.1 bridging OH per nm²", "what_changes": "the coverage", "about": "These values are gathered from the members' own records, and the series may have further members that aren't given here. A pair of members is compared in the methods that have both. The methods disagree on it if two put it in opposite orders, each by more than any stated margin, and it's otherwise too close to tell if one is within that margin. Signs are counted likewise. A percentage is null where the mean size is within the margin. Agreement between methods doesn't show that they're right.", "quantities": [{"quantity": "the mean energy of OH(surface) + HCl(g) → Cl(surface) + H₂O(g), in eV", "methods_and_checks": ["r²SCAN+rVV10, on the lowest structures that a search on learned potentials and DFT's relaxations found. A mean or a change counts from the starting surface. RPBE, rev-vdW-DF2 and HSE06 are single points on the r²SCAN+rVV10 structures and lattice, and of those only rev-vdW-DF2 has dispersion. The cell keeps the untreated lattice, so a modified layer can be strained. Energies have no zero-point, thermal or spin–orbit terms, and none is a barrier. These values haven't been checked against measurements."], "members": [{"member": "0.5 per nm², or 1 for each (1×1) cell of the unreconstructed face", "note": "The added atoms lie on the surface, and break none of its back bonds.", "r²SCAN+rVV10": -1.1, "RPBE": -0.92, "rev-vdW-DF2": -0.99, "HSE06": -1.1}, {"member": "1.0 per nm², or 2 for each (1×1) cell of the unreconstructed face", "note": "The added atoms lie on the surface, and break none of its back bonds.", "r²SCAN+rVV10": -1.08, "RPBE": -0.91, "rev-vdW-DF2": -0.97, "HSE06": -1.09}, {"member": "2.1 per nm², or 4 for each (1×1) cell of the unreconstructed face", "note": "The added atoms lie on the surface, and break none of its back bonds.", "r²SCAN+rVV10": -0.93, "RPBE": -0.77, "rev-vdW-DF2": -0.83, "HSE06": -0.93}, {"member": "3.1 per nm², or 6 for each (1×1) cell of the unreconstructed face", "note": "The added atoms lie on the surface, and break none of its back bonds.", "r²SCAN+rVV10": -0.73, "RPBE": -0.59, "rev-vdW-DF2": -0.65, "HSE06": -0.73}], "agreement": {"margin": 0.03, "all methods": {"on_each_member's_sign": {"agree": 4, "disagree": 0}, "on_each_pair's_order": {"agree": 5, "disagree": 0, "too_close_to_tell": 1}}, "RPBE against r²SCAN+rVV10": {"on_each_member's_sign": {"agree": 4, "disagree": 0}, "on_each_pair's_order": {"agree": 5, "disagree": 0, "too_close_to_tell": 1}, "mean_difference": 0.163, "mean_absolute_difference_as_percent_of_the_mean_size": 16.9, "mean_absolute_difference_in_changes_between_members_as_percent_of_their_mean_size": 10.3}, "rev-vdW-DF2 against r²SCAN+rVV10": {"on_each_member's_sign": {"agree": 4, "disagree": 0}, "on_each_pair's_order": {"agree": 5, "disagree": 0, "too_close_to_tell": 1}, "mean_difference": 0.1, "mean_absolute_difference_as_percent_of_the_mean_size": 10.4, "mean_absolute_difference_in_changes_between_members_as_percent_of_their_mean_size": 7.9}, "HSE06 against r²SCAN+rVV10": {"on_each_member's_sign": {"agree": 4, "disagree": 0}, "on_each_pair's_order": {"agree": 5, "disagree": 0, "too_close_to_tell": 1}, "mean_difference": -0.0025, "mean_absolute_difference_as_percent_of_the_mean_size": 0.3, "mean_absolute_difference_in_changes_between_members_as_percent_of_their_mean_size": 2.4}}}, {"quantity": "the rise of the vacuum level over the slab's inside, in eV", "methods_and_checks": ["r²SCAN+rVV10, on the lowest structures that a search on learned potentials and DFT's relaxations found. A mean or a change counts from the starting surface. RPBE, rev-vdW-DF2 and HSE06 are single points on the r²SCAN+rVV10 structures and lattice, and of those only rev-vdW-DF2 has dispersion. The cell keeps the untreated lattice, so a modified layer can be strained. Energies have no zero-point, thermal or spin–orbit terms, and none is a barrier. These values haven't been checked against measurements."], "members": [{"member": "0.5 per nm², or 1 for each (1×1) cell of the unreconstructed face", "r²SCAN+rVV10": 0.34, "RPBE": 0.33, "rev-vdW-DF2": 0.33, "HSE06": 0.35}, {"member": "1.0 per nm², or 2 for each (1×1) cell of the unreconstructed face", "r²SCAN+rVV10": 0.68, "RPBE": 0.67, "rev-vdW-DF2": 0.66, "HSE06": 0.7}, {"member": "2.1 per nm², or 4 for each (1×1) cell of the unreconstructed face", "r²SCAN+rVV10": 1.28, "RPBE": 1.25, "rev-vdW-DF2": 1.24, "HSE06": 1.31}, {"member": "3.1 per nm², or 6 for each (1×1) cell of the unreconstructed face", "r²SCAN+rVV10": 1.76, "RPBE": 1.72, "rev-vdW-DF2": 1.7, "HSE06": 1.8}], "agreement": {"margin": 0.03, "all methods": {"on_each_member's_sign": {"agree": 4, "disagree": 0}, "on_each_pair's_order": {"agree": 6, "disagree": 0}}, "RPBE against r²SCAN+rVV10": {"on_each_member's_sign": {"agree": 4, "disagree": 0}, "on_each_pair's_order": {"agree": 6, "disagree": 0}, "mean_difference": -0.0225, "mean_absolute_difference_as_percent_of_the_mean_size": 2.2, "mean_absolute_difference_in_changes_between_members_as_percent_of_their_mean_size": 2.3}, "rev-vdW-DF2 against r²SCAN+rVV10": {"on_each_member's_sign": {"agree": 4, "disagree": 0}, "on_each_pair's_order": {"agree": 6, "disagree": 0}, "mean_difference": -0.0325, "mean_absolute_difference_as_percent_of_the_mean_size": 3.2, "mean_absolute_difference_in_changes_between_members_as_percent_of_their_mean_size": 3.5}, "HSE06 against r²SCAN+rVV10": {"on_each_member's_sign": {"agree": 4, "disagree": 0}, "on_each_pair's_order": {"agree": 6, "disagree": 0}, "mean_difference": 0.025, "mean_absolute_difference_as_percent_of_the_mean_size": 2.5, "mean_absolute_difference_in_changes_between_members_as_percent_of_their_mean_size": 2.1}}}, {"quantity": "the mean energy of OH(surface) + HCl(g) → Cl(surface) + H₂O(g), with the RPA, in eV", "methods_and_checks": ["r²SCAN+rVV10, as for the other mean energy. The RPA is exact exchange and the random-phase approximation's correlation on PBEsol's orbitals, in the DFT code, as single points without spin on the r²SCAN+rVV10 structures, and rSE adds renormalised single excitations. The slabs have one shifted k-point, or 2×2 where that needed a large correction, and 10 Å or more of vacuum, and the response a cutoff of 200 eV, with the DFT code's own corrections for the mesh and that cutoff. A 2×2 mesh moved three such energies by at most 2%, and six with large corrections by 1 to 22% (about 0.02 eV at most). 400 eV moved three on Si(100) by about 1%. These values haven't been checked against measurements."], "members": [{"member": "0.5 per nm², or 1 for each (1×1) cell of the unreconstructed face", "note": "rSE may overbind on a metal with an empty d shell: against 13 measured adsorptions on TiO₂ it did so by a mean 29% (0.23 eV), where the plain RPA erred by 8%.", "r²SCAN+rVV10": -1.1, "RPA": -1.06, "RPA+rSE": -0.97}, {"member": "1.0 per nm², or 2 for each (1×1) cell of the unreconstructed face", "note": "rSE may overbind on a metal with an empty d shell: against 13 measured adsorptions on TiO₂ it did so by a mean 29% (0.23 eV), where the plain RPA erred by 8%.", "r²SCAN+rVV10": -1.08, "RPA": -1.04, "RPA+rSE": -0.95}, {"member": "2.1 per nm², or 4 for each (1×1) cell of the unreconstructed face", "note": "rSE may overbind on a metal with an empty d shell: against 13 measured adsorptions on TiO₂ it did so by a mean 29% (0.23 eV), where the plain RPA erred by 8%.", "r²SCAN+rVV10": -0.93, "RPA": -0.89, "RPA+rSE": -0.81}, {"member": "3.1 per nm², or 6 for each (1×1) cell of the unreconstructed face", "note": "rSE may overbind on a metal with an empty d shell: against 13 measured adsorptions on TiO₂ it did so by a mean 29% (0.23 eV), where the plain RPA erred by 8%.", "r²SCAN+rVV10": -0.73, "RPA": -0.7, "RPA+rSE": -0.64}], "agreement": {"margin": 0.03, "all methods": {"on_each_member's_sign": {"agree": 4, "disagree": 0}, "on_each_pair's_order": {"agree": 5, "disagree": 0, "too_close_to_tell": 1}}, "RPA against r²SCAN+rVV10": {"on_each_member's_sign": {"agree": 4, "disagree": 0}, "on_each_pair's_order": {"agree": 5, "disagree": 0, "too_close_to_tell": 1}, "mean_difference": 0.0375, "mean_absolute_difference_as_percent_of_the_mean_size": 3.9, "mean_absolute_difference_in_changes_between_members_as_percent_of_their_mean_size": 2.4}, "RPA+rSE against r²SCAN+rVV10": {"on_each_member's_sign": {"agree": 4, "disagree": 0}, "on_each_pair's_order": {"agree": 5, "disagree": 0, "too_close_to_tell": 1}, "mean_difference": 0.118, "mean_absolute_difference_as_percent_of_the_mean_size": 12.2, "mean_absolute_difference_in_changes_between_members_as_percent_of_their_mean_size": 10.3}}}, {"quantity": "the energy to take off YCl₃(g), in eV", "methods_and_checks": ["r²SCAN+rVV10. Each value is one local removal from the lowest structure that a search found, with ligands from within 5 Å. What stays behind was only relaxed, so a value is an upper bound, and can jump by several eV between members with the atom that was within reach and how well its hole heals. All the methods share those structures, so their agreement doesn't make such a jump a trend in etching. None has been checked against a measurement. RPBE, rev-vdW-DF2 and HSE06 are single points on the r²SCAN+rVV10 structures and lattice, and of those only rev-vdW-DF2 has dispersion. The cell keeps the untreated lattice, so a modified layer can be strained. Energies have no zero-point, thermal or spin–orbit terms, and none is a barrier."], "members": [{"member": "2.1 per nm², or 4 for each (1×1) cell of the unreconstructed face", "note": "Bonds cut: 5 Y–O and 8 Y–Cl. It had 1 of its 3 ligands, and took 2 from other atoms.", "r²SCAN+rVV10": 12.08, "RPBE": 9.1, "rev-vdW-DF2": 11.2, "HSE06": 10.75}, {"member": "3.1 per nm², or 6 for each (1×1) cell of the unreconstructed face", "note": "Bonds cut: 3 Y–O and 6 Y–Cl. It had 3 of its 3 ligands already.", "r²SCAN+rVV10": 8.8, "RPBE": 5.85, "rev-vdW-DF2": 8.08, "HSE06": 7.48}], "agreement": {"margin": 0.03, "all methods": {"on_each_member's_sign": {"agree": 2, "disagree": 0}, "on_each_pair's_order": {"agree": 1, "disagree": 0}}, "RPBE against r²SCAN+rVV10": {"on_each_member's_sign": {"agree": 2, "disagree": 0}, "on_each_pair's_order": {"agree": 1, "disagree": 0}, "mean_difference": -2.97, "mean_absolute_difference_as_percent_of_the_mean_size": 28.4, "mean_absolute_difference_in_changes_between_members_as_percent_of_their_mean_size": 0.9}, "rev-vdW-DF2 against r²SCAN+rVV10": {"on_each_member's_sign": {"agree": 2, "disagree": 0}, "on_each_pair's_order": {"agree": 1, "disagree": 0}, "mean_difference": -0.8, "mean_absolute_difference_as_percent_of_the_mean_size": 7.7, "mean_absolute_difference_in_changes_between_members_as_percent_of_their_mean_size": 4.9}, "HSE06 against r²SCAN+rVV10": {"on_each_member's_sign": {"agree": 2, "disagree": 0}, "on_each_pair's_order": {"agree": 1, "disagree": 0}, "mean_difference": -1.33, "mean_absolute_difference_as_percent_of_the_mean_size": 12.7, "mean_absolute_difference_in_changes_between_members_as_percent_of_their_mean_size": 0.3}}}]}